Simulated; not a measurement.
{"material": "amorphous Sb₂₃Sn₉Te₆₈", "nominal_atomic_percent": {"Sb": 23.0, "Sn": 9.0, "Te": 68.0}, "how_its_cells_were_made": "A learned potential (a NEP) cooled 6 melts of about 101 atoms (starting temperature 1200 K) at 0.7 to 6.3 K/ps, under 0.3 GPa, and another, PET-MAD, annealed them. VASP, in r²SCAN+rVV10 without spin, then relaxed each glass's atoms and volume at 0 K. The melts were cooled under a load, which was chosen to bring six trial glasses near their measured densities. So fast a quench leaves more disorder than a real glass has, and the composition may really crystallise or unmix.", "remarks": ["Some of these results are doubtful; see the notes after them."], "cell": "Number 4 of 5. One cell's values scatter about the glass's.", "atoms_in_the_cell": {"Sb": 24, "Sn": 9, "Te": 70}, "structure": {"method": "A learned potential's quench, last relaxed in r²SCAN+rVV10 by our DFT code.", "cubic_cell_side_angstrom": 15.372, "positions_angstrom": {"Sb": [[8.44, 9.42, 11.17], [3.74, 12.97, 10.31], [11.32, 6.03, 14.33], [8.72, 11.1, 4.83], [12.28, 9.23, 11.84], [14.96, 1.34, 4.32], [7.08, 3.44, 0.57], [10.33, 3.57, 6.43], [6.71, 4.49, 5.55], [12.48, 15.34, 8.55], [1.99, 14.11, 7.49], [5.0, 0.38, 13.33], [2.88, 12.96, 1.12], [13.2, 5.55, 9.55], [5.91, 10.55, 7.76], [4.58, 8.42, 11.48], [10.15, 6.24, 3.07], [12.55, 0.09, 0.4], [13.0, 2.34, 12.43], [5.59, 11.47, 13.68], [6.35, 7.84, 14.99], [14.26, 7.59, 2.67], [1.77, 4.34, 2.3], [2.84, 7.75, 7.86]], "Sn": [[4.8, 0.58, 5.28], [4.31, 4.7, 13.29], [0.05, 14.5, 13.33], [8.33, 14.6, 0.4], [2.87, 2.46, 10.64], [10.26, 8.01, 6.83], [0.34, 10.41, 6.16], [7.1, 3.03, 9.56], [12.02, 13.15, 3.43]], "Te": [[6.64, 6.67, 12.36], [9.96, 1.77, 0.49], [4.42, 4.48, 9.49], [11.87, 5.76, 5.51], [0.46, 8.32, 11.73], [9.53, 13.83, 4.84], [8.42, 5.34, 7.86], [6.43, 9.02, 2.88], [10.59, 11.34, 11.12], [14.25, 2.35, 0.03], [0.09, 8.1, 0.19], [9.36, 0.72, 10.62], [2.72, 14.48, 3.52], [10.31, 2.84, 13.3], [5.63, 12.08, 1.12], [7.52, 15.15, 3.16], [2.59, 10.46, 2.32], [0.3, 2.27, 9.51], [15.32, 10.39, 3.19], [12.31, 0.75, 3.26], [13.27, 2.04, 6.77], [13.04, 8.19, 8.49], [0.18, 4.97, 8.17], [14.58, 11.69, 12.7], [2.37, 10.36, 10.07], [3.12, 13.28, 13.04], [7.69, 7.56, 4.9], [11.77, 9.09, 2.45], [11.47, 8.87, 14.57], [13.88, 11.15, 15.3], [12.63, 14.95, 12.48], [14.16, 6.08, 12.18], [2.45, 2.29, 13.41], [6.74, 2.86, 13.17], [5.77, 13.69, 6.75], [1.0, 1.02, 1.59], [4.89, 5.28, 0.79], [8.91, 3.64, 3.84], [5.35, 1.12, 1.41], [3.21, 5.46, 5.99], [14.92, 13.66, 0.92], [4.75, 2.92, 3.52], [15.1, 7.6, 6.67], [8.71, 10.84, 7.8], [12.44, 5.22, 1.5], [2.56, 6.77, 3.63], [8.17, 10.04, 13.93], [15.27, 13.52, 5.5], [0.91, 5.45, 15.19], [5.69, 7.77, 8.55], [7.02, 1.9, 6.84], [8.68, 10.7, 1.89], [3.1, 9.8, 5.92], [2.5, 6.51, 11.03], [0.1, 11.63, 8.94], [9.71, 14.79, 8.18], [3.78, 9.06, 14.26], [6.49, 12.19, 10.38], [2.57, 1.43, 6.85], [10.32, 7.25, 11.09], [7.38, 13.88, 12.94], [11.77, 9.98, 5.13], [14.9, 4.13, 3.99], [10.59, 12.84, 0.8], [0.35, 14.63, 9.75], [11.16, 2.82, 10.01], [4.99, 0.53, 10.45], [5.87, 11.69, 4.76], [12.98, 12.95, 7.05], [8.78, 6.02, 0.27]]}}, "density": {"method": "The volume that VASP's r²SCAN+rVV10 gave after the learned potential's quench.", "known_error": "It was about 4% under the measured density in 32 chalcogenide glasses and films.", "g_per_cm3": 5.91}, "thermal_conductivity": {"method": "Calculated by the harmonic theory of Allen and Feldman, in r²SCAN+rVV10 without spin, by our plane-wave PAW DFT code. That relaxed the cell's atoms again at its volume, to 0.003 eV/Å, and found its force constants by perturbation theory, at 300 eV and Γ. They were interpolated to 4×4×4 wavevectors. The long-ranged forces of the Born charges are left out in this cell, where the filled and empty levels at that k-point, which may be a defect's, lie within 0.5 eV, and the levels there are smeared by 0.05 eV. A mode's diffusivity sums its couplings to the others by the heat flux, and we gave that sum's delta function a Gaussian's standard deviation of 0.25 meV, which is four spacings of the lower half of the modes. The modes have Bose–Einstein statistics, and the structure is frozen at every temperature. Anharmonicity, the long free paths of sound waves, any electrons' heat and a film's interfaces are left out.", "known_error": "It usually reads low, and it failed its check on changes. For about 35 chalcogenide glasses and films at room temperature, it gave a median of about 0.75 of the measured value, and 0.6 to 1.15 for eight in ten. Most bulk selenides read about 0.7, as did Ge₂Sb₂Te₅, the best-measured film, while one laboratory's films and two Te-rich glasses mostly read high. It followed the changes among bulk Ge–Ga–Se glasses, but among like tellurides it did worse than assuming none. Other temperatures are unchecked, and many such glasses soften or crystallise below 600 K.", "cautions": ["Some of these results are doubtful; see the notes after them."], "at_300_k_w_per_m_k": 0.164, "along_x_y_and_z_at_300_k_w_per_m_k": [0.155, 0.177, 0.161], "by_temperature_w_per_m_k": {"100 K": 0.155, "150 K": 0.16, "200 K": 0.163, "250 K": 0.164, "300 K": 0.164, "400 K": 0.165, "500 K": 0.165, "600 K": 0.165}, "notes_on_the_results": {"cautions": ["In this cell, some interpolated modes away from Γ are imaginary, and are left out."]}}, "notes_on_the_results": {"remarks": ["3 of the 6 melts showed Bragg peaks at first, and ended amorphous only when cooled again, faster.", "1 of the 6 melts ended with crystallites or stacked layers, and is left out."]}, "run_times": ["r²SCAN+rVV10 relaxation, perturbation theory and Allen–Feldman sums in our DFT code (103 atoms): 3,254 s on 16 vCPUs (AMD EPYC)."]}